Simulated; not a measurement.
{"film": "amorphous In–Zn oxide (In:Zn = 5:1)", "defect": "one added H", "method": "Plane-wave PAW DFT in VASP 6.6.1, with the potentials In_d, Ga_d_GW, Zn, O and H, at 450 eV, in a periodic amorphous cell of about 72 metal atoms, made self-consistent at the one k-point (¼, ¼, ¼). Each run begins with a rough one in PBEsol, which in a charged cell gives a BRMIX warning, as it starts from neutral atoms. Every run is a single point at a structure that r²SCAN relaxed in our DFT code, in a cell that a learned potential had quenched. A defect's structure is a minimum from a search about one site. It needn't be the lowest there, nor its charge the stable one. The cell has one defect for about 100 O, and a uniform background cancels any charge. Its O are matched to the perfect film's by the least movement, which also names any vacant site, and a distance from the defect is from the nearest of that site and its H. r²SCAN and LAK are meta-GGAs, and HSE06 is a screened hybrid. A quadrupole coupling, as NMR sees it, is C_Q = eQV_zz/h, where V_zz is the largest principal value in size of the electric field gradient at the nucleus, with the atoms at rest and no spin. η is that tensor's asymmetry, from 0 to 1, and near 1 the sign of C_Q means little. Q is 2.85783 for ²H, −25.58 for ¹⁷O, 772 for ¹¹⁵In, 107 for ⁷¹Ga and 122 for ⁶⁷Zn, in mb (Pyykkö, Mol. Phys. 116, 1328, 2018), the last good to 8%. The cores are frozen, so their polarisation is left out. The atoms described are any H, any hydroxyl's O, the nearest metal to any H on metal and, where electrons are trapped, the nearby metal or pair of metals whose spheres gain most s electrons in r²SCAN. Beside an H, those must also match the metals that hold the electrons in our DFT code. If that leaves no O or no metal, the most changed one is added, which is that within 4 Å whose 1s level the defect moves most, up or down. In, Ga and Zn count as bonded to O within 2.65, 2.35 and 2.5 Å, and to H within 2.45, 2.2 and 2.25, and H to O within 1.3.", "film's_making": "The film is modelled by 7 cubic, periodic and stoichiometric cells of 174 atoms, with no surface and no hydrogen of their own. A learned potential cooled each from a melt, at 30 K/ps from 1,900 to 700 K, at no pressure. Most compositions were cooled more slowly, but those like this one then tend to crystallise. 1 more of this film's cells was dropped for beginning to crystallise. r²SCAN relaxed the cells to zero pressure, though a cube keeps a shear stress of about 1 GPa, and aged them: it put a vacancy (neutral, and +2) or a proton at each O, or a hydride beside each metal atom, relaxed, undid that and relaxed again, and kept any form that was over 0.04 eV lower with no O–O or metal–metal bond. A wider search can still find lower ones. A sputtered or ALD film isn't made so, and its structure may differ.", "known_errors": "Against PySCF's r²SCAN with all electrons in 11 small molecules, the gradients at In, Ga and Zn were on average 10 to 12% too small with the usual potentials, and 2 to 4% with semicore ones, which free the next s and p shells. With either they were about 4% too small at O, and 3% too large at H. In four cells of amorphous InGaZnO₄, semicore potentials raised In's by 10%, Ga's by 9% and Zn's by 4%. No value here is corrected for that. In five defects' cells with the usual potentials, a cutoff of 600 eV or four k-points moved an element's in r²SCAN by under 1% on average. No larger cell was tried, and no second code has repeated a film.", "lab_check": "Against seven measured couplings of Zn, Ga and O in crystalline oxides and hydroxides, r²SCAN's median miss was 20%, which misses our bar of 15%, LAK's 20% and HSE06's 18%. r²SCAN's were 20 to 26% too small at three Ga, 43% at the one Zn, and up to 17% too large at three O. With semicore potentials, which we tried afterwards, its median miss was 18%. We found none at In or H, or in a film.", "series": "Quadrupole couplings: added H atoms in amorphous In–Zn oxide (In:Zn = 5:1)", "cell": {"name": "cell 7, site 167", "atoms_with_no_defect": "In60 Zn12 O102", "side_Å": 13.26, "film's_density_g/cm³": 6.63}, "charge": "+1", "hydrogen_is": "a hydroxyl", "atoms_within_4_Å_of_the_defect_or_described_below,_by_their_numbers_in_this_cell,_xyz_in_Å": "H 174: 0.00 0.00 0.00; O 82: -0.32 0.91 -0.24; O 164: 1.00 -1.30 0.73; In 43: -0.93 1.81 1.58; In 38: 1.37 1.94 -1.22; O 148: -1.81 -1.98 -0.08; O 167: -1.20 -0.16 2.51; In 25: 2.24 0.00 1.71; In 9: -0.73 -2.21 1.77; In 58: -3.03 -0.37 -0.33; O 142: 2.94 1.02 -0.07; O 160: 0.93 1.50 2.65; O 116: 0.50 -2.61 -2.07; O 136: -2.66 0.67 -2.04; In 54: 1.80 -2.90 -0.44; O 88: 0.96 3.44 0.20; O 135: 2.32 0.56 -2.71; O 132: -3.25 1.17 1.12; O 91: -0.14 2.45 -2.79; In 32: 1.41 -1.22 -3.25; In 50: -1.50 -2.90 -1.99; In 41: -2.15 2.60 -2.08", "nuclei": [{"nucleus": "²H of atom 174", "is": "a hydroxyl's H", "neighbours_(and_how_many_O_each_metal_has)": "nearest O at 0.993 and 1.79 Å; its O has In at 2.12 Å (5 O), In at 2.21 Å (6 O)", "C_Q_MHz": {"r²SCAN": 0.214, "LAK": 0.212, "HSE06": 0.214}, "η": {"r²SCAN": 0.07, "LAK": 0.07, "HSE06": 0.07}}, {"nucleus": "¹⁷O of atom 82", "is": "a hydroxyl's O", "neighbours_(and_how_many_O_each_metal_has)": "In at 2.12 Å (5 O), In at 2.21 Å (6 O); H at 0.993 Å", "from_the_defect_Å": 0.99, "in_the_perfect_film": "In at 2.05 Å (5 O), In at 2.21 Å (6 O), In at 2.21 Å (5 O)", "moved_from_there_Å": 0.63, "in_the_perfect_film_in_r²SCAN": {"C_Q_MHz": 3.31, "η": 0.69}, "C_Q_MHz": {"r²SCAN": 5.19, "LAK": -5.2, "HSE06": 5.32}, "η": {"r²SCAN": 0.91, "LAK": 0.99, "HSE06": 0.87}}, {"nucleus": "¹¹⁵In of atom 41", "is": "the most changed metal within 4 Å", "neighbours": "O at 2.00, 2.05, 2.09 and 2.13 Å; nearest metal Zn at 3.16 Å", "from_the_defect_Å": 3.96, "in_the_perfect_film": "O at 2.02, 2.09, 2.10, 2.20 and 2.21 Å; nearest metal Zn at 3.02 Å", "moved_from_there_Å": 0.32, "in_the_perfect_film_in_r²SCAN": {"C_Q_MHz": -135, "η": 0.46}, "C_Q_MHz": {"r²SCAN": -259, "LAK": -257, "HSE06": -273}, "η": {"r²SCAN": 0.38, "LAK": 0.39, "HSE06": 0.39}}], "other_atoms_within_4_Å": {"columns": "the atom (and its neighbours), its distance from the defect in Å, C_Q in MHz in the perfect film in r²SCAN, the same here in r²SCAN, LAK and HSE06, and η here in r²SCAN", "rows": ["O 164 (In3) 1.79 5.11 3.64 3.35 3.88 0.32", "In 43 (5 O) 2.58 194 -201 -199 -211 0.55", "In 38 (6 O) 2.67 116 -83 -83 -90 0.53", "O 148 (In3) 2.69 5.17 5.04 4.59 5.36 0.30", "O 167 (In3Zn) 2.79 -2.16 -2.13 -2.08 -2.22 0.72", "In 25 (5 O) 2.82 252 237 235 248 0.58", "In 9 (6 O) 2.92 -134 -114 -111 -120 0.84", "In 58 (4 O) 3.07 -243 197 195 205 0.82", "O 142 (In4) 3.11 1.21 -1.15 -1.10 1.21 0.81", "O 160 (In4) 3.19 2.14 2.24 2.10 2.38 0.60", "O 116 (In3) 3.37 4.64 4.65 4.13 5.00 0.39", "O 136 (In3) 3.42 5.75 6.09 5.60 6.39 0.28", "In 54 (6 O) 3.45 122 102 102 107 0.28", "O 88 (In2Zn) 3.57 2.76 -2.28 -2.07 -2.52 0.73", "O 135 (In4) 3.61 -2.18 -2.23 -2.08 -2.35 0.89", "O 132 (In2Zn2) 3.63 2.65 2.11 1.95 2.24 0.29", "O 91 (In3Zn) 3.71 2.79 3.14 2.93 3.32 0.32", "In 32 (5 O) 3.75 218 213 210 225 0.47", "In 50 (5 O) 3.82 -173 -180 -180 -189 0.21"]}, "run_times": ["r²SCAN ground state, with core levels and field gradients, in VASP, 2 runs (174 to 175 atoms): 468 to 536 s each on 16 vCPUs (Intel Xeon).", "LAK ground state, with core levels and field gradients, in VASP (175 atoms): 827 s on 16 vCPUs (AMD EPYC).", "HSE06 ground state, with core levels and field gradients, in VASP (175 atoms): 2,058 s on 16 vCPUs (AMD EPYC)."]}